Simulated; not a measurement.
{"formula": "Nb2Fe3Ge", "space_group": "P6_3/mmc", "property": "altermagnetism and spin splitting", "method": {"name": "r²SCAN", "program": "dft", "known_error": "Its classing of a given order agreed with a second analysis for all 137 antiferromagnets in our tests, so it is as sure as the calculated order and structure."}, "notes": ["The remaining notes are on the crystal's structure and ground state.", "r²SCAN puts the magnetic metals Cr, Fe and Co too low in energy beside many of their compounds, so one that has been made can seem unstable, most of all where that element is among its competing phases.", "r²SCAN can give a metal moments that are too large, or that the real one lacks, and can choose the wrong order."], "values": {"is_altermagnet": false, "largest_spin_moment_within_a_sphere_μB": 2.45, "best_other_order_less_best_altermagnet_meV_per_magnetic_atom": -248}, "structure": {"cell": {"a": 4.856, "c": 8.151}, "sites": [["Nb", "4f", "1/3", "2/3", 0.0634], ["Fe", "6h", 0.8286, 0.6572, 0.25], ["Ge", "2a", 0, 0, 0]], "relaxed_in": "r²SCAN", "starting_structure": "a calculated one from the Open Quantum Materials Database"}, "ground_state": {"method": "r²SCAN", "program": "dft", "energy_above_hull_meV_per_atom": 19, "magnetic_order": "antiferromagnetic"}, "notes_on_the_results": {"notes": ["In the calculated order, spins are parallel out to 4.21 Å, and opposed in all of the Fe–Fe pairs at 4.32 Å and in none at 4.86 Å. The real crystal's pattern can be another.", "It isn't an altermagnet, since an inversion takes one spin's atoms to the other's, which makes the two spins' bands the same at every k-point. Of the orders that were searched, the best altermagnet lies 248 meV per Fe higher. That compares the best order of each sort on the structure and k-points of the search's rougher runs, and so leaves out what each gains by relaxing."]}}